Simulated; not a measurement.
{"step": "TiI4* → TiI3* + I*", "face": "Al₃Ti(110)", "about": "Part of a network of reactions for the thermal atomic layer deposition of Al3Ti on itself. The slab was cut from the crystal at rev-vdW-DF2's lattice (a = 3.833, c = 8.610 Å), and is 8.1 Å thick, with its lowest 57% of atoms held and Al outermost. In rev-vdW-DF2 it had the lowest surface energy of 23 endings of 9 low-index faces that aren't polar, each in its smallest cell, at chemical potentials midway between those of the film's equilibria with its two neighbouring solids. In rev-vdW-DF2's tests of this slab with Cl, CO and an adatom, a finer k-mesh than the energies' moved an energy of adsorption by up to 0.03 eV (1.9%), a wider cell (where the site was the same) by 0.007 eV (0.5%), and more held layers by 0.07 eV (4.5%), where the percentages are of those energies' mean size.", "method": "Plane-wave PAW DFT in our DFT code. rev-vdW-DF2 made the structures and vibrations, from starts that learned potentials proposed, and r²SCAN+rVV10, optB88-vdW and RPBE are single points on those structures. optB88-vdW is close kin to rev-vdW-DF2, so their agreement shows little, and RPBE has no dispersion, so it binds large fragments too weakly. A star marks what is adsorbed. Each fragment is alone in its cell on a clean face, where a film that grows is crowded and rough. Energies are electronic, with no zero-point energy unless they say so. The slab is Al66Ti18, with its lowest 48 atoms held, in a cell of 1.40 nm² by 25 Å, with a dipole correction. Its k-mesh is 2×2 shifted for structures and 3×3 shifted for energies, which are extrapolated from a Gaussian smearing of 0.2 eV. Each energy had a search for lower electronic states. rev-vdW-DF2's also tested for a magnet, and the other methods have spin only where it found one. Wavenumbers are with the slab held still, so by the reduced mass the stretch of a bond to one of its atoms is too low, by up to about half where that atom is much the lighter. Reactants and products are each at their lowest found, and apart, from runs that aren't among those timed here. For a metal complex that any cycle doses, a whole silane, H2, O2, O3 and N2O, that is only among the forms in which it lands from the gas. Free molecules and solids were relaxed in rev-vdW-DF2 too, in cells and meshes of their own, and each method has one cutoff for them and the slab. Atoms count as bonded within 1.22 times the sum of their covalent radii plus 0.1 Å, and hollows of different stacking aren't told apart.", "search": "The learned potential PET-MAD began 18 scans and 40 guesses with the bonds half made, and refined the lowest, which it also tried at 24 other places. Another learned potential climbed from 32 copies of the lowest tops. DFT tried 3 of the lowest paths, and a lower one may exist. Moves between sites and conformers are taken to be faster than the step. One calculator jumped between all these structures, which is the likely cause of any warning on its trajectory's energy.", "known_errors": ["Against 15 barriers of small molecules on Ru, Rh, Ir and NiAl, derived from measurements (three are those of functionals that match molecular beams, one of them RPBE), the mean absolute error was 0.41 eV (46% of the mean size) in rev-vdW-DF2, 0.50 (55%) in r²SCAN+rVV10, 0.35 (39%) in optB88-vdW and 0.16 (18%) in RPBE. On average rev-vdW-DF2 put the 7 from the gas 0.56 eV (77%) too low, the 5 splittings on the surface 0.29 eV (31%) too low and the 3 recombinations 0.28 eV (22%) too high. In rev-vdW-DF2, 29 differences between them of over 0.2 eV (0.87 on average) were 58% off, and 86% had the right sign. So rev-vdW-DF2 missed our pass mark (0.2 eV and 25%, with differences under 50% off and 85% right in sign). RPBE met it. Trends between faces are barely tested. No measured case had a halogen, a precursor or a large ligand, or was on Mo or a silicide.", "In all 26 whole reactions that were checked against tabulated enthalpies (of metal halides, carbonyls and RuO₄), all four methods put the way from the gaseous precursor to the film too far uphill, by a mean 1.6 to 1.9 eV a molecule (47% to 57% of the mean size). Their spread doesn't show this error, and how it's shared among the steps is unknown.", "A random 162 steps were searched again on PET-MAD alone, about three times as hard and from another seed. In rev-vdW-DF2 its top was over 0.1 eV lower (about 14% of a typical barrier) in 24, and that much higher in 11. Only 10 of the lower ones were converged saddles that lead to the products, and those were at most 0.5 eV lower.", "As a test of the program alone, VASP made r²SCAN+rVV10 single points on the same structures for 1099 steps of smaller fragments without spin. Its barriers differed from our DFT code's by a mean 0.004 eV (0.6% of their mean size), and by at most 0.03."], "outcome": "The top is a saddle that was converged on DFT's forces, with a negative curvature along its mode. DFT relaxations from its two sides gave the structures before and after it. Those could stop at 0.05 eV/Å, so either may be a shelf and no true minimum.", "top_above_the_reactants_eV": {"rev-vdW-DF2": 0.09, "r²SCAN+rVV10": 0.04, "optB88-vdW": 0.08, "RPBE": 0.05, "range": "0.05 eV, of values near zero (0.05 eV without RPBE)"}, "top_above_the_free_molecule_eV": {"rev-vdW-DF2": -2.35, "r²SCAN+rVV10": -2.63, "optB88-vdW": -2.33, "RPBE": -1.0, "range": "1.63 eV, 78% of their mean size (0.30 eV without RPBE)", "signs": "agree"}, "reaction_energy_eV": {"rev-vdW-DF2": -0.1, "r²SCAN+rVV10": -0.06, "optB88-vdW": -0.08, "RPBE": -0.22, "range": "0.16 eV, 139% of their mean size (0.04 eV without RPBE)", "signs": "agree"}, "rates": {"about": "By transition-state theory, at kT/h over the highest in free energy of the top and the two sides, with no tunnelling, diffusion or count of equivalent paths. Where two fragments meet, a constant is per site, and is to be multiplied by both coverages. The adsorbate's atoms vibrate harmonically on a rigid slab, with imaginary modes and those under 50 cm⁻¹ raised to that, which understates the entropy of what is loosely bound.", "°C": [200, 300, 400], "forward": {"rev-vdW-DF2_zero_point_change_to_the_top_eV": -0.01, "rev-vdW-DF2_prefactor_over_the_top_at_300_°C_per_s": "3.4e+12", "log10_rate_constant_per_s": {"rev-vdW-DF2": [11.6, 11.8, 11.9], "r²SCAN+rVV10": [12.2, 12.2, 12.3], "optB88-vdW": [11.7, 11.9, 12.0], "RPBE": [12.1, 12.1, 12.2], "range": [0.6, 0.4, 0.4], "range_without_RPBE": [0.6, 0.4, 0.4]}}, "backward": {"rev-vdW-DF2_zero_point_change_to_the_top_eV": 0.0, "rev-vdW-DF2_prefactor_over_the_top_at_300_°C_per_s": "8.1e+11", "log10_rate_constant_per_s": {"rev-vdW-DF2": [9.9, 10.3, 10.5], "r²SCAN+rVV10": [10.9, 11.0, 11.2], "optB88-vdW": [10.1, 10.5, 10.7], "RPBE": [9.1, 9.6, 9.9], "range": [1.8, 1.4, 1.3], "range_without_RPBE": [1.0, 0.7, 0.7]}}, "from_the_gas": {"about": "Of an ideal gas that is trapped at every collision, and then either leaves or takes this step, on 15 sites a nm².", "collisions_per_site_and_s_at_10_Pa": [3400.0, 3100.0, 2900.0], "log10_chance_per_collision": {"rev-vdW-DF2": [0.0, 0.0, 0.0], "r²SCAN+rVV10": [0.0, 0.0, 0.0], "optB88-vdW": [0.0, 0.0, 0.0], "RPBE": [0.0, 0.0, 0.0], "range": [0.0, 0.0, 0.0], "range_without_RPBE": [0.0, 0.0, 0.0]}}}, "in_rev-vdW-DF2": {"apart": {"TiI4*": "Ti to 4 Al and 1 Ti; I to 1 Al (×4)", "TiI3*": "Ti to 4 Al and 1 Ti; I to 1 Al (×2); I to 2 Al", "I*": "I to 2 Al"}, "along_the_path": {"before": {"eV_against_the_top_on_the_structures_mesh": -0.1, "parting_Ti1–I4_Å": 2.87, "bonded": "Ti to 4 Al and 1 Ti; I to 1 Al (×4)"}, "top": {"eV_against_the_top_on_the_structures_mesh": 0.0, "parting_Ti1–I4_Å": 3.66, "bonded": "Ti to 4 Al and 1 Ti; I to 1 Al (×3); I to 2 Al"}, "after": {"eV_against_the_top_on_the_structures_mesh": -0.05, "parting_Ti1–I4_Å": 4.47, "bonded": "Ti to 4 Al and 1 Ti; I to 1 Al (×3); I to 2 Al"}}, "at_the_top": {"bonds_to_the_slab_Å": {"Ti1–Ti(s)": [2.75], "Ti1–Al(s)": [2.93, 2.97, 3.0, 3.01], "I2–Al(s)": [2.81], "I3–Al(s)": [2.76], "I4–Al(s)": [2.8, 2.82], "I5–Al(s)": [2.77]}, "own_bonds_Å": {"Ti1–I2": 2.77, "Ti1–I3": 2.82, "Ti1–I5": 2.85}, "bader_charge_e": -1.46, "bader_charges_e": {"Ti1": 1.06, "I2": -0.6, "I3": -0.63, "I4": -0.67, "I5": -0.61}, "work_function_eV": {"clean": 4.3, "with_it": 4.51}, "d_band_centre_of_the_bonded_atoms_when_clean_eV": 1.23, "moment_of_the_cell_μB": 0.76, "largest_move_of_a_slab_atom_Å": 0.11, "wavenumbers_cm-1": "30i 18 29 38 56 62 65 75 84 87 94 99 155 176 225", "structure_Å": "Ti1 0.00 0.00 1.53; I2 1.89 -1.60 2.75; I3 -1.30 2.14 2.84; I4 2.69 2.31 2.44; I5 -2.02 -1.65 2.68; Ti(s) 0.03 0.04 -1.22; Al(s) -1.33 -2.15 0.04; Al(s) 1.36 2.20 -0.02; Al(s) 1.41 -2.15 0.04; Al(s) -1.37 2.25 0.08; Al(s) 4.14 2.17 0.02"}}, "doubts": ["Some of these results are doubtful; see the notes after them."], "notes_on_the_results": {"doubts": ["TiI4* has a moment in r²SCAN+rVV10 that differs from rev-vdW-DF2's by over 2 μB, so that energy may include the slab's own magnetism.", "The top has a moment in r²SCAN+rVV10 that differs from rev-vdW-DF2's by over 2 μB, so that energy may include the slab's own magnetism."]}, "run_times": ["a search for a fragment's poses with the learned potential PET-MAD (89 atoms): 531 s on 16 vCPUs (AMD EPYC).", "a search for a step's saddles with the learned potential PET-MAD (89 atoms): 489 s on 16 vCPUs (Intel Xeon).", "rev-vdW-DF2 search for a saddle and its ends in our DFT code, with the learned potential PET-MAD choosing the steps, 2 runs (89 atoms): 519 to 1,569 s each on 16 vCPUs (AMD EPYC, Intel Xeon).", "rev-vdW-DF2 relaxation of a slab in our DFT code (84 atoms): 22 s on 16 vCPUs (AMD EPYC).", "rev-vdW-DF2 single point on a slab in our DFT code, with a search for lower electronic states, 3 runs (84 to 89 atoms): 16 to 228 s each on 16 vCPUs (AMD EPYC).", "r²SCAN+rVV10 single point on a slab in our DFT code, with a search for lower electronic states, 2 runs (84 to 89 atoms): 87 to 1,346 s each on 16 vCPUs (AMD EPYC).", "optB88-vdW single point on a slab in our DFT code, with a search for lower electronic states, 2 runs (84 to 89 atoms): 23 to 146 s each on 16 vCPUs (AMD EPYC).", "RPBE single point on a slab in our DFT code, with a search for lower electronic states, 2 runs (84 to 89 atoms): 21 to 208 s each on 16 vCPUs (AMD EPYC, Intel Xeon).", "searches for saddles and their ends with a learned potential, and not DFT (89 atoms): 27 s on one shared H100.", "rev-vdW-DF2 force constants of an adsorbate by finite differences in our DFT code (89 atoms): 470 s on 16 vCPUs (AMD EPYC)."]}